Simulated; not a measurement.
{"formula": "Zr3RhC", "space_group": "Cmcm", "property": "orbital make-up of the electronic states", "method": {"name": "r²SCAN, with Löwdin's projections of the states", "program": "our DFT code", "known_error": "In our tests on 61 crystals, our DFT code and VASP agreed within 0.05 eV on a centre and 1 point on a share nine times in ten, but another choice of orbitals often changes a share by 10 to 60% of itself, and typically moves a centre by 0.1 eV, or by 0.3 for an early metal's d and 0.7 for a metal's p."}, "notes": ["Our DFT code projects the states on free atoms' orbitals, made orthogonal by Löwdin's method, and our own script averages over energy, so counts and shares are approximate.", "A shell's centre is the mean energy of the middle 80% of its filled states, over all its element's atoms, and its marks are the means around their 10% and 90% points. Its count includes its share of the bonds, so a formally empty shell has one too.", "Energies are from the Fermi level, and states are counted down to −12 eV, or −17 for Zr 4d and C 2p. A shell may have gaps between its marks, so its centre is a mean and needn't be a level. Weight in a distant band can pull a mark far out, and the centre too.", "Densities of states are of both spins, and are converged to about 5%, except beside narrow peaks and in dips. Those at the Fermi level are averaged over about 0.1 eV, so beside a steep edge they take in its tail.", "The rest of the states lies in shells that aren't named, such as most elements' outer s, or in no orbital, as between the atoms. Most metals' empty p shells aren't projected on, so their neighbours' counts and shares take in part of that weight."], "values": {"filled_shells": {"Zr 4d": {"electrons_per_atom": 2.9, "centre_eV": -2.16, "lower_mark_eV": -5.2, "upper_mark_eV": -0.3}, "Rh 4d": {"electrons_per_atom": 8.3, "centre_eV": -2.86, "lower_mark_eV": -3.7, "upper_mark_eV": -1.7}, "C 2p": {"electrons_per_atom": 3.3, "centre_eV": -2.98, "lower_mark_eV": -4.4, "upper_mark_eV": -1.5}}, "states_at_the_fermi_level_per_eV_per_atom": 0.91, "mean_states_per_eV_per_atom_in_ranges_from_the_fermi_level": {"−1.5 to 0 eV": 0.71, "−0.3 to 0 eV": 0.92, "0 to 0.3 eV": 0.65, "0 to 1.5 eV": 0.63}, "shares_at_the_fermi_level_percent": {"Zr 4d": 70, "Rh 4d": 11, "C 2p": 3, "the rest": 15}, "states_at_the_fermi_level_per_eV_per_atom_of_its_element": {"Zr 4d": 1.07, "Rh 4d": 0.5, "C 2p": 0.15}}, "structure": {"cell": {"a": 3.323, "b": 11.698, "c": 8.929}, "sites": [["Zr", "4c", 0, 0.061, 0.25], ["Zr", "8f", 0, 0.3712, 0.0611], ["Rh", "4c", 0, 0.7475, 0.25], ["C", "4a", 0, 0, 0]], "relaxed_in": "r²SCAN", "starting_structure": "a calculated one from the Open Quantum Materials Database"}, "ground_state": {"method": "r²SCAN", "program": "our DFT code", "energy_above_hull_meV_per_atom": 30, "magnetic_order": "none"}, "notes_on_the_results": {"notes": ["Within 1.5 eV of the Fermi level the density of states, per eV and atom and averaged over about 0.1 eV, is highest (1.00) at −0.10 eV. It stays above half of that from −0.72 to +0.28 eV. Within 1.5 eV of the Fermi level it is lowest (0.25) at the lower end of that range."]}, "run_times": {"this_property": ["Our DFT code, r²SCAN single point with density of states (10 atoms, 484 k-points, 3,528-point k-mesh for the density of states): 37 s on 16 vCPUs (AMD EPYC)."]}}